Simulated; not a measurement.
{"formula": "MoP2O8", "space_group": "P2_12_12", "property": "dielectric response", "method": {"name": "r²SCAN perturbation theory for the field, and r²SCAN+rVV10 finite displacements for the vibrations, at 0 K", "program": "dft", "known_error": "In our tests against measurements, in r²SCAN, electronic permittivities under 5, in transition metals' compounds, were typically 10% off (4 crystals), and static ones under 20 were 4% off (85, mostly measured at room temperature)."}, "notes": ["The indices and the reflectance, at normal incidence, hold well below the gap and above the vibrations, and the polarisability is by Clausius and Mossotti's relation. A single permittivity is a mean over directions, and the single index and the reflectance follow from the mean electronic permittivity. The principal indices are listed lowest first, and the birefringence is their spread.", "Tensors have x along a and y in the plane of a and b, and a Born tensor is that of the atom at its site's listed position, with a row for each direction of the field. An element's sites are numbered in the structure's order.", "The listed frequencies are harmonic, at Γ and transverse, with each degenerate set given once. Stability away from Γ wasn't calculated.", "The static permittivity is for a cell that keeps its shape, so it leaves out any part from a piezoelectric strain.", "The remaining notes are on the crystal's structure and ground state.", "In a wide-gap oxide of Ti, V, Nb, Ta, Mo or W, the gap in r²SCAN+rVV10 is typically 0 to 15% below the measured edge of absorption, by our tests."], "structure": {"cell": {"a": 4.89, "b": 7.315, "c": 7.616}, "sites": [["Mo", "2a", 0, 0, 0.2112], ["P", "4c", 0.2434, 0.8875, 0.6406], ["O", "2a", 0, 0, 0.7256], ["O", "2b", 0, 0.5, 0.2941], ["O", "4c", 0.2144, 0.8886, 0.0766], ["O", "4c", 0.2214, 0.8792, 0.4466], ["O", "4c", 0.2515, 0.2079, 0.2644]], "relaxed_in": "r²SCAN+rVV10", "starting_structure": "a calculated one from the Alexandria database"}, "values": {"static_permittivity": 6.36, "electronic_permittivity": 2.97, "ionic_permittivity": 3.39, "refractive_index": 1.72, "principal_refractive_indices": [1.686, 1.712, 1.771], "birefringence": 0.085, "reflectance_below_the_gap": 0.071, "electronic_polarisability_Å3_per_formula_unit": 12.9, "static_permittivity_tensor": [[6.91, 0, 0], [0, 8.15, 0], [0, 0, 4.02]], "electronic_permittivity_tensor": [[2.93, 0, 0], [0, 3.14, 0], [0, 0, 2.84]], "born_charges_e": [{"site": "Mo", "mean": 4.6, "tensor": [[4.51, 0.36, 0], [0.8, 5.33, 0], [0, 0, 3.97]]}, {"site": "P", "mean": 4.05, "tensor": [[4.21, -0.45, 0.55], [0.05, 4.59, -0.36], [-0.02, -0.31, 3.36]]}, {"site": "O1", "mean": -1.81, "tensor": [[-2.57, 1.23, 0], [1.12, -1.75, 0], [0, 0, -1.1]]}, {"site": "O2", "mean": -1.86, "tensor": [[-2.73, 1.17, 0], [1.24, -1.88, 0], [0, 0, -0.97]]}, {"site": "O3", "mean": -1.02, "tensor": [[-1.11, 0.37, 0.54], [0.36, -0.99, -0.44], [0.59, -0.5, -0.96]]}, {"site": "O4", "mean": -1.59, "tensor": [[-1.34, 0.22, -0.7], [0.17, -1.32, 0.41], [-0.38, 0.23, -2.11]]}, {"site": "O5", "mean": -1.91, "tensor": [[-1.36, -1.07, -0.42], [-0.86, -3.13, -0.99], [-0.28, -0.75, -1.24]]}], "infrared_active_frequencies_cm-1": [47, 58, 95, 97, 119, 124, 143, 150, 193, 196, 200, 216, 230, 237, 250, 255, 259, 267, 310, 349, 371, 374, 377, 395, 441, 445, 450, 481, 501, 525, 560, 585, 598, 698, 802, 941, 942, 982, 991, 1017, 1058, 1060, 1122, 1127, 1184, 1205, 1214, 1296], "permittivity_that_each_adds": [0.03, 0.04, 0.03, 0.01, 0.06, 0.02, 0.0, 0.05, 0.01, 0.09, 0.17, 0.07, 0.03, 0.01, 0.27, 0.12, 0.28, 0.17, 0.21, 0.04, 0.07, 0.1, 0.01, 0.04, 0.0, 0.24, 0.02, 0.18, 0.21, 0.0, 0.0, 0.06, 0.0, 0.03, 0.0, 0.2, 0.0, 0.01, 0.04, 0.06, 0.26, 0.01, 0.02, 0.0, 0.01, 0.03, 0.02, 0.09], "other_optical_frequencies_cm-1": [117, 184, 192, 203, 287, 365, 399, 422, 504, 582, 717, 796, 1028, 1186, 1218], "highest_polar_longitudinal_frequency_cm-1": 1363}, "ground_state": {"method": "r²SCAN+rVV10", "program": "dft", "energy_above_hull_meV_per_atom": 0, "magnetic_order": "none"}, "notes_on_the_results": {"notes": ["Light that passes straight through the layers has indices of 1.712 and 1.771, which differ by 0.059.", "For a field straight across the layers the static permittivity is 4.02. Of the 3.39 that the ions add to the mean permittivity, 0.28 comes from the vibration at 259 cm⁻¹ (kinetic energy 72% O, 17% Mo and 12% P) and 0.27 from that at 250 cm⁻¹ (76% O and 17% Mo). The lowest vibration that adds 0.1 or more is at 200 cm⁻¹ (62% O, 23% Mo and 16% P), and adds 0.17. The polar vibrations' mean frequency, weighted by what each adds and taken over inverse squares, is 281 cm⁻¹. That leaves out those under 95 cm⁻¹, which together add only 0.07.", "The lowest optical vibration's kinetic energy is 71% O, 17% Mo and 12% P, and the highest one's 59% O and 41% P."]}, "run_times": {"this_property": ["r²SCAN+rVV10 finite-difference Γ-point phonons with their ground state (22 atoms, 54 k-points): 1.8 min on 16 vCPUs (AMD EPYC).", "r²SCAN DFPT permittivity and Born charges with their ground state (22 atoms, 54 k-points, further k-points of its own for the field's response): 11 s on 16 vCPUs (AMD EPYC).", "Together these used 31 vCPU-minutes."]}}